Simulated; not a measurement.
{"formula": "Ag2AuF6", "space_group": "C2/c", "property": "plasma frequency and Fermi velocity", "method": {"name": "r²SCAN", "program": "The DFT code and BoltzTraP2 26.3.1", "known_error": "In our tests on 28 metals, its plasma frequencies missed the measured ones by 13% in the median and were mostly too high, most of all in the magnets Fe and FeSn, at 1.7 and 2.6 times the measured."}, "notes": ["BoltzTraP2 interpolated the bands from 611 irreducible k-points. The sums over the Fermi surface are at 300 K, without spin–orbit coupling. The plasma frequency is Drude's, unscreened. All electrons are taken to have one mean free path λ, which isn't calculated. Correlations that make electrons heavier are left out.", "These are the figures of the magnetic order that is given, and can change much with that order.", "The remaining notes are on the crystal's structure and ground state.", "Without a U, r²SCAN can turn an insulating oxide or halide with moments into a metal.", "r²SCAN can give a metal moments that are too large, or that the real one lacks, and can choose the wrong order."], "caution": "Some of these results are doubtful; see the notes after them.", "structure": {"cell": {"a": 9.197, "b": 14.345, "c": 4.325, "beta": 85.42}, "sites": [["Ag", "8f", 0.1447, 0.0963, 0.4823], ["Au", "4e", 0, 0.3527, 0.25], ["F", "8f", 0.1131, 0.2601, 0.4467], ["F", "8f", 0.1186, 0.4425, 0.4507], ["F", "8f", 0.1167, 0.0854, 0.9877]], "relaxed_in": "r²SCAN", "starting_structure": "a calculated one from the Alexandria database"}, "values": {"plasma_frequency_eV": 1.62, "rms_fermi_velocity_1e5_m_per_s": 3.38, "resistivity_times_mean_free_path_1e-16_ohm_m2": 63.6, "lowest_plasma_frequency_eV": 0.04, "highest_plasma_frequency_eV": 2.79, "resistivity_times_mean_free_path_along_best_axis_1e-16_ohm_m2": 21.2, "resistivity_times_mean_free_path_along_worst_axis_1e-16_ohm_m2": null}, "ground_state": {"method": "r²SCAN", "program": "dft", "energy_above_hull_meV_per_atom": 70, "magnetic_order": "antiferromagnetic", "kind_of_order_is_decided_in_this_method": false}, "notes_on_the_results": {"notes": ["The plasma frequency is 2.79 eV along c, 0.14 normal to the bc plane and 0.04 along b, with a root mean square of 1.62. On their own k-mesh, these sums have 0.14 states per eV and atom at the Fermi level.", "The resistivity times λ is 21.2 × 10⁻¹⁶ Ω m² along c, 8500 normal to the bc plane and over 100000 along b, with a harmonic mean of 63.6. A product of over 999 isn't given as a value, since it is only rough, and the k-mesh's noise can make it far too low.", "A plasma frequency under 0.2 eV may be mostly the k-mesh's noise.", "Its free electrons move almost only along one direction. Such a metal often opens a gap by a Peierls distortion, which needs a larger cell or less symmetry than the relaxation allows.", "The remaining notes are on the crystal's structure and ground state.", "The magnetic order is undecided, since the lowest states are too close to rank with confidence."]}, "run_times": {"this_property": ["r²SCAN single point with band energies, 6 runs (18 atoms, 360 k-points, spin-polarised): from 79 s (bands at 92 k-points) to 3.6 min (bands at 305 k-points) on 16 vCPUs (AMD EPYC), summing to 14 min.", "BoltzTraP2, band interpolation and Boltzmann transport, 3 runs (18 atoms, 8 bands): from 3 s (92 irreducible k-points) to 6 s (611 irreducible k-points) on 4 vCPUs (Intel Xeon), summing to 12 s.", "Together these used 3.6 vCPU-hours."]}}